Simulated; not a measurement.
{"formula": "BaV(SO4)2", "space_group": "R-3", "property": "lattice thermal conductivity", "of": {"temperature_K": 300}, "method": {"name": "the phonons' Boltzmann equation with three-phonon, four-phonon and isotope scattering but none by spins, and wave-like tunnelling between branches, on forces from r²SCAN+U", "program": "The DFT code, phono3py 4.13 and FourPhonon 1.3, with our own scripts for the force constants", "known_error": "In our test of r²SCAN near 300 K on 44 crystals that are bonded in three dimensions, it lay typically 13% above single crystals' measured values and 50% above polycrystals', and one in ten was off by a factor of 2. None of those was a metal or a magnet, or held hydrogen."}, "notes": ["The crystal is taken as perfectly ordered, and any mixing of its elements on one kind of site, as in a solid solution, would usually lower the conductivity, and greatly if their masses differ widely.", "The conductivity is a mean over directions, for the perfect lattice as it is at 0 K, whether or not that survives to this temperature.", "The force constants were fitted to the forces in 118 randomly displaced supercells, with Born charges found by perturbation theory with PBEsol+U, on the crystal as relaxed in that, with a U of 2.4 eV on V.", "The forces are those of the ferromagnetic state that was calculated, at 0 K. Heat that the spins carry is left out, and so is their scattering of phonons. That scattering would lower the lattice's part, above all where the spins are disordered. In our test at 300 K, MnF₂, MnO and MnTe, and NiO and Fe₂O₃ with a U, came out at 0.7 to 1.4 times their measured conductivities, but Cr₂O₃ at 3.4 times.", "The strongest bonds set the cubic forces' share, which says little of a loosely held atom.", "The carriers' medians are weighted by the heat that each mode carries, and that of the free path needn't be the product of the other two. These medians follow whichever modes still carry the heat, so more scattering can raise them.", "Branches are counted from the lowest at each wavevector.", "The phonons' mesh has 729 wavevectors, and a listed mode's share of the heat is that of all its equivalent wavevectors together. The modes nearest Γ also stand for the longer waves that the mesh misses, so their shares, and those of the lowest frequencies, depend on the mesh.", "Tunnelling between branches is in the conductivity, and is left out of the shares of the heat and of the medians.", "An element's sites are numbered in the order in which the structure lists them.", "The heat capacity and the diffusivity too are the vibrations' alone.", "Wavevectors q are in the reciprocal axes of the conventional cell.", "The remaining notes are on the crystal's structure and ground state.", "In our tests on oxides, the gap in r²SCAN with a U missed measured ones by 0.5 eV on average, and was about as often too wide as too narrow.", "r²SCAN+U can choose the wrong magnetic order, or give one to a crystal that really has none."], "caution": "The crystal's structure or ground state is in some doubt; see the notes after the results.", "structure": {"cell": {"a": 4.932, "c": 22.141}, "sites": [["Ba", "3a", 0, 0, 0], ["V", "3b", 0, 0, 0.5], ["S", "6c", 0, 0, 0.2449], ["O", "6c", 0, 0, 0.312], ["O", "18f", 0.0133, 0.2922, 0.2246]], "relaxed_in": "r²SCAN+U (U = 1 eV on V)", "starting_structure": "a calculated one from the Alexandria database"}, "values": {"conductivity_W_per_m_K": 3.0, "conductivity_by_axis_W_per_m_K": {"a": 3.3, "b": 3.3, "c": 2.4}, "isotopically_pure_conductivity_W_per_m_K": 3.0, "conductivity_in_100_nm_grains_W_per_m_K": 2.3, "conductivity_by_axis_within_one_100_nm_grain_W_per_m_K": {"a": 2.5, "b": 2.5, "c": 1.8}, "frequency_below_which_heat_is_carried_in_100_nm_grains_cm-1": {"50%": 63, "90%": 181}, "percent_of_heat_by_the_lowest_three_branches_in_100_nm_grains": 67, "lattice_thermal_diffusivity_mm2_per_s": 1.4, "isochoric_heat_capacity_MJ_per_m3_K": 2.11, "heat_carriers": {"median_free_path_nm": 20, "median_speed_km_per_s": 2.6, "median_lifetime_ps": 6.6, "percent_of_heat_capacity_that_carries_half_the_heat": 0.9}, "frequency_below_which_heat_is_carried_cm-1": {"50%": 54, "90%": 162}, "percent_of_heat_by_frequency_cm-1": {"0 to 25": 8, "25 to 50": 38, "50 to 75": 19, "75 to 100": 12, "100 to 125": 8, "125 to 150": 4, "150 to 175": 3, "175 to 200": 2, "200 to 225": 2, "over 225": 5}, "percent_of_heat_by_branch": {"1": 26, "2": 23, "3": 25, "4": 4, "5": 5, "6": 4, "7 to 36": 12}, "modes_that_carry_the_most_heat": [{"branch": 1, "at": "q = (1/9, 0, 0)", "equivalent_wavevectors": 6, "frequency_cm-1": 27, "speed_km_per_s": 3.9, "lifetime_ps": 21, "percent_of_heat": 5.3}, {"branch": 2, "at": "q = (1/9, 0, 0)", "equivalent_wavevectors": 6, "frequency_cm-1": 29, "speed_km_per_s": 4.0, "lifetime_ps": 18, "percent_of_heat": 4.8}, {"branch": 3, "at": "q = (1/9, 0, 0)", "equivalent_wavevectors": 6, "frequency_cm-1": 48, "speed_km_per_s": 5.4, "lifetime_ps": 9.7, "percent_of_heat": 4.6}, {"branch": 2, "at": "q = (1/9, 0, 1/3)", "equivalent_wavevectors": 6, "frequency_cm-1": 27, "speed_km_per_s": 2.7, "lifetime_ps": 40, "percent_of_heat": 3.8}, {"branch": 3, "at": "q = (0, 1/9, 1/3)", "equivalent_wavevectors": 6, "frequency_cm-1": 49, "speed_km_per_s": 4.7, "lifetime_ps": 12, "percent_of_heat": 3.6}, {"branch": 3, "at": "q = (0, 0, 1/3)", "equivalent_wavevectors": 2, "frequency_cm-1": 22, "speed_km_per_s": 4.3, "lifetime_ps": 61, "percent_of_heat": 3.3}, {"branch": 1, "at": "q = (1/9, 0, 1/3)", "equivalent_wavevectors": 6, "frequency_cm-1": 23, "speed_km_per_s": 2.4, "lifetime_ps": 39, "percent_of_heat": 3.1}, {"branch": 3, "at": "q = (1/9, 0, 1/3)", "equivalent_wavevectors": 6, "frequency_cm-1": 59, "speed_km_per_s": 5.2, "lifetime_ps": 6.6, "percent_of_heat": 2.4}], "heat_capacity_weighted_anharmonic_linewidth_percent_of_frequency": 2.2, "cubic_forces_at_classical_thermal_displacements_percent_of_harmonic": 13, "four_phonon_percent_of_heat_carrying_phonons_scattering": 11, "tunnelling_percent_of_conductivity": 8}, "ground_state": {"method": "r²SCAN+U", "program": "dft", "energy_above_hull_meV_per_atom": 44, "magnetic_order": "ferromagnetic", "kind_of_order_is_decided_in_this_method": false}, "notes_on_the_results": {"notes": ["The conductivity would be 13% higher without four-phonon scattering, and 1% higher in the relaxation-time approximation.", "Our own correction for the longest sound waves, which phono3py's mesh samples poorly, gives 14% of the conductivity.", "The grains' walls are taken to scatter every phonon. The conductivity in grains includes 0.24 W/(m K) of tunnelling, which was calculated again with the walls' scattering added to the modes' widths. The values by axis within one grain include tunnelling.", "Tunnelling isn't calculated again for the mean values without four-phonon scattering and with one isotope of each element, but is held at 0.24 W/(m K).", "By the fitted force constants, the lowest optical mode at Γ is 96 cm⁻¹, moving the atoms mostly perpendicular to c, with 49% of its kinetic energy on Ba, 35% on O (34% on O2) and 10% on V; and the lowest mode of the waves that double the cell, at q = (0, 1/2, 1), is 63 cm⁻¹, moving the atoms mostly along c, with 82% of its kinetic energy on Ba. A mode can be low because its atoms are heavy, so these shares needn't show which atom is held most loosely.", "A separate calculation of its harmonic spectrum, by frozen waves, found no imaginary mode at its own wavevectors.", "The remaining notes are on the crystal's structure and ground state.", "The magnetic order is undecided, since the lowest states are too close to rank with confidence."]}, "run_times": {"this_property": ["Drawing of randomly displaced supercells: 2 s on 4 vCPUs (AMD EPYC).", "r²SCAN+U single point, 108 runs (spin-polarised): from 7 s (60 atoms, 4 k-points) to 42 s (60 atoms, 2×2×2 k-mesh) on 16 vCPUs, summing to 24 min.", "r²SCAN+U single point, 14 runs (36 atoms, spin-polarised): from 18 s (6 k-points) to 36 s (2×2×2 k-mesh) on 4 vCPUs (Intel Xeon), summing to 6.4 min.", "PBEsol+U single point, 2 runs (12 atoms, spin-polarised): 10 s (64 k-points) and 18 s (256 k-points) on 4 vCPUs (Intel Xeon).", "PBEsol+U relaxation (12 atoms, 64 k-points, spin-polarised, 7 steps): 18 s on 4 vCPUs (Intel Xeon).", "PBEsol+U single point with band energies, 2 runs (12 atoms, 256 k-points, spin-polarised): 9 s (bands at 70 k-points) and 34 s (bands at 95 k-points) on 16 vCPUs (AMD EPYC).", "PBEsol+U single point with band energies (12 atoms, 256 k-points, bands at 19 k-points, spin-polarised): 20 s on 4 vCPUs (Intel Xeon).", "PBEsol+U DFPT permittivity and Born charges with their ground state (12 atoms, 64 k-points, further k-points of its own for the field's response, spin-polarised): 21 s on 16 vCPUs (Intel Xeon).", "phono3py and FourPhonon, phonon Boltzmann transport with three-phonon scattering and randomly sampled four-phonon processes, after a fit of force constants to given forces (12 atoms, 729 three-phonon q-points): 4.1 min on 16 vCPUs (Intel Xeon).", "Together these used 8.3 vCPU-hours."]}}